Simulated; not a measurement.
{"material": "amorphous Si₄₀N₃₅H₂₅ at 2.564 g/cm³", "nominal_atomic_percent": {"H": 25.0, "N": 35.0, "Si": 40.0}, "how_its_cells_were_made": "Learned potentials (NEPs) cooled 6 melts of about 120 atoms (starting temperature 3500 to 4000 K) at 7.7 to 130 K/ps, at the stated density. Of several coolings of each, the amorphous one of lowest energy was annealed by the learned potential PET-MAD. The amorphous ones were 1 from NEP89 and 5 from the NEP fitted to PBEsol. VASP, in r²SCAN+rVV10 without spin, then relaxed each glass's atoms at 0 K. Springs hindered gas molecules from forming while it was hot. The density is an input. So fast a quench leaves far more dangling bonds than a real film has, and the composition may really crystallise or unmix.", "cell": "Number 6 of 6. One cell's values scatter about the glass's.", "atoms_in_the_cell": {"H": 30, "N": 42, "Si": 48}, "structure": {"method": "A learned potential's quench, last relaxed in r²SCAN+rVV10 by our DFT code.", "cubic_cell_side_angstrom": 10.84, "positions_angstrom": {"H": [[0.28, 10.49, 7.0], [0.33, 8.81, 0.54], [10.27, 8.03, 4.73], [7.43, 3.87, 2.55], [8.68, 8.17, 6.18], [0.24, 9.54, 9.07], [9.65, 6.0, 5.85], [6.46, 5.57, 3.56], [6.73, 8.56, 1.34], [7.69, 10.62, 0.68], [8.13, 6.29, 9.34], [6.35, 5.62, 8.68], [10.48, 1.76, 6.49], [5.94, 6.54, 2.0], [10.74, 1.41, 4.33], [0.75, 7.8, 6.64], [10.29, 7.4, 2.66], [8.05, 5.96, 7.28], [8.94, 9.15, 1.28], [9.26, 8.22, 10.11], [6.64, 9.3, 10.49], [9.42, 10.12, 7.79], [0.85, 3.19, 4.05], [0.76, 5.69, 6.11], [5.85, 6.29, 5.29], [8.04, 10.36, 9.74], [8.73, 0.38, 5.6], [6.65, 7.17, 10.64], [2.05, 0.73, 3.43], [10.11, 7.08, 8.17]], "N": [[4.11, 8.99, 0.04], [5.12, 8.44, 3.48], [3.33, 5.41, 4.68], [10.81, 10.19, 2.73], [2.29, 6.59, 0.21], [10.05, 0.37, 0.06], [5.36, 9.35, 8.25], [8.93, 1.27, 2.45], [7.92, 8.22, 3.62], [8.98, 10.51, 4.92], [1.67, 5.67, 8.5], [8.97, 3.33, 0.61], [5.26, 0.95, 7.1], [0.66, 2.01, 1.05], [2.48, 9.47, 7.77], [6.54, 10.63, 2.97], [5.2, 0.61, 9.97], [2.05, 10.74, 10.54], [2.45, 0.96, 6.51], [3.39, 2.32, 8.77], [2.54, 9.24, 2.29], [0.72, 1.74, 8.79], [10.17, 4.07, 7.67], [8.46, 6.05, 1.57], [4.04, 2.86, 0.56], [4.16, 8.05, 6.06], [1.89, 3.55, 6.79], [4.06, 2.76, 5.26], [0.14, 4.56, 1.98], [1.7, 3.97, 10.56], [6.05, 2.98, 8.91], [6.51, 4.66, 0.25], [1.56, 9.53, 4.98], [3.83, 7.31, 8.78], [4.32, 10.75, 4.7], [10.4, 5.77, 10.43], [8.68, 1.73, 8.39], [4.1, 4.83, 9.62], [4.12, 5.25, 6.94], [6.53, 1.94, 1.21], [4.23, 0.39, 1.68], [6.52, 9.52, 5.74]], "Si": [[8.29, 0.01, 8.39], [4.03, 1.14, 5.88], [8.21, 3.2, 5.26], [3.23, 3.46, 10.05], [0.78, 1.03, 10.44], [6.31, 10.37, 7.23], [3.16, 10.12, 0.95], [3.26, 4.14, 5.88], [5.0, 9.16, 5.02], [7.47, 0.63, 1.84], [1.64, 10.3, 6.51], [6.64, 4.17, 3.97], [3.41, 5.75, 8.38], [0.47, 4.61, 3.72], [4.95, 1.66, 8.62], [1.24, 5.56, 10.15], [4.43, 6.38, 5.65], [2.06, 6.33, 3.88], [10.23, 2.3, 7.84], [1.58, 10.17, 3.38], [1.35, 3.51, 1.36], [10.25, 9.8, 1.13], [8.59, 4.61, 7.08], [2.08, 2.1, 7.72], [5.37, 9.72, 9.93], [4.8, 2.84, 3.69], [8.1, 9.05, 5.15], [6.59, 8.9, 2.75], [3.53, 3.78, 2.01], [3.95, 8.57, 7.67], [9.46, 6.89, 9.5], [3.01, 7.85, 10.18], [9.32, 5.19, 4.62], [9.81, 1.82, 1.07], [1.69, 9.45, 9.33], [9.7, 4.96, 0.94], [4.99, 1.47, 0.6], [0.84, 4.81, 7.27], [5.76, 4.59, 9.54], [3.04, 6.11, 1.71], [7.63, 3.05, 8.37], [8.94, 6.91, 3.06], [6.86, 6.22, 0.91], [4.99, 0.55, 3.24], [9.86, 0.43, 3.68], [0.85, 7.93, 5.16], [7.31, 3.41, 1.05], [3.54, 7.92, 2.95]]}}, "density": {"method": "It's an input.", "g_per_cm3": 2.56}, "pressure": {"method": "The static pressure at that density, in r²SCAN+rVV10 by our DFT code.", "known_error": "It was within 1.5 GPa of VASP's in 19 films. It depends on the quench, and isn't a prediction of a deposited film's stress.", "gpa": 6.5}, "thermal_conductivity": {"method": "Calculated by the harmonic theory of Allen and Feldman, in r²SCAN+rVV10 without spin, by our plane-wave PAW DFT code. That relaxed the cell's atoms again at its volume, to 0.003 eV/Å, and found its force constants by perturbation theory, at 500 eV and the k-point (¼, ¼, ¼). They were interpolated to 4×4×4 wavevectors, with the long-ranged forces of the Born charges. A mode's diffusivity sums its couplings to the others by the heat flux, and we gave that sum's delta function a Gaussian's standard deviation of 1.8 meV, which is four spacings of the lower half of the modes. The modes have Bose–Einstein statistics, and the structure is frozen at every temperature. Anharmonicity, the long free paths of sound waves, any electrons' heat and a film's interfaces are left out.", "known_error": "It failed its check, and can read far too low. For 17 films of silicon nitride, silicon and carbon at room temperature, it gave a median 0.7 of the measured value, and 0.4 to 1.0 for eight in ten. It told them apart no better than one constant does. Hydrogenated silicon came out at a third of the measured value, and a bulk diamond-like carbon at under a tenth. Three carbon films read 0.8 to 1.5 at room temperature, and 0.4 to 0.9 at 100 K.", "at_300_k_w_per_m_k": 0.932, "along_x_y_and_z_at_300_k_w_per_m_k": [0.902, 0.955, 0.94], "by_temperature_w_per_m_k": {"100 K": 0.394, "150 K": 0.593, "200 K": 0.739, "250 K": 0.848, "300 K": 0.932, "400 K": 1.05, "500 K": 1.12, "600 K": 1.17}}, "dielectric_response": {"method": "Perturbation theory in r²SCAN+rVV10 by our DFT code, on a shifted 2×2×2 mesh, with the ions' part from the harmonic modes at Γ. One soft mode can dominate that part in a cell.", "known_error": "These weren't checked against measurements, and defect levels in a quenched cell's gap can inflate them. In 16 cells the electronic constant was a median 7% above that of a method in VASP, and the static one 11%.", "electronic_dielectric_constant": 5.21, "static_dielectric_constant": 8.59, "mean_born_charges_e": {"H": -0.46, "N": -2.61, "Si": 2.56}}, "run_times": ["r²SCAN+rVV10 relaxation, perturbation theory with a field and Allen–Feldman sums in our DFT code (120 atoms): 817 s on 16 vCPUs (AMD EPYC)."]}